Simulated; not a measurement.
{"formula": "NiPt5Sb", "space_group": "P4/mmm", "property": "altermagnetism and spin splitting", "method": {"name": "r²SCAN", "program": "dft", "known_error": "Its classing of a given order agreed with a second analysis for all 137 antiferromagnets in our tests, so it is as sure as the calculated order and structure."}, "notes": ["In the calculated order, spins are opposed in half of the Ni–Ni pairs at 3.88 Å and in all at 5.48 Å. The real crystal's pattern can be another.", "The values leave out spin–orbit coupling.", "The remaining notes are on the crystal's structure and ground state.", "r²SCAN can give a metal moments that are too large, or that the real one lacks, and can choose the wrong order."], "structure": {"cell": {"a": 3.876, "c": 7.691}, "sites": [["Ni", "1a", 0, 0, 0], ["Pt", "1c", 0.5, 0.5, 0], ["Pt", "4i", 0, 0.5, 0.2551], ["Sb", "1d", 0.5, 0.5, 0.5]], "relaxed_in": "r²SCAN", "starting_structure": "a calculated one from the Alexandria database"}, "values": {"is_altermagnet": false, "largest_spin_moment_within_a_sphere_μB": 1.21}, "ground_state": {"method": "r²SCAN", "program": "dft", "energy_above_hull_meV_per_atom": 27, "magnetic_order": "antiferromagnetic"}, "notes_on_the_results": {"notes": ["It isn't an altermagnet, since a translation takes one spin's atoms to the other's, which makes the two spins' bands the same at every k-point. None of the orders that were searched is one."]}}